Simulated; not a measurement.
{"material": "amorphous Hf₅₄Mg₃₈Sr₈ oxynitride with 6% N", "nominal_atomic_percent": {"Hf": 21.64, "Mg": 15.23, "N": 3.6, "O": 56.33, "Sr": 3.21}, "how_its_cells_were_made": "The learned potential PET-MAD-S 1.6 cooled 6 melts of about 101 atoms (starting temperature 4300 to 4500 K) at 94 to 99 K/ps, with its pressure corrected to DFT's, to 45% of their starting temperature, and then to 300 K in a few ps. VASP, in r²SCAN+rVV10 without spin, then relaxed each glass's atoms and volume at 0 K. Springs kept the hot anions from pairing. So fast a quench leaves more disorder than a real glass has, and the composition may really crystallise or unmix.", "cell": "Number 3 of 6. One cell's values scatter about the glass's.", "atoms_in_the_cell": {"Hf": 22, "Mg": 15, "N": 4, "O": 57, "Sr": 4}, "structure": {"method": "A learned potential's quench, last relaxed in r²SCAN+rVV10 by our DFT code.", "cubic_cell_side_angstrom": 10.946, "positions_angstrom": {"Hf": [[9.89, 6.22, 2.86], [7.91, 0.68, 8.39], [4.58, 4.68, 4.0], [8.79, 3.03, 3.43], [6.16, 3.12, 9.42], [6.34, 6.33, 9.11], [1.1, 8.84, 0.96], [0.43, 3.41, 9.67], [1.04, 3.67, 2.55], [5.45, 9.4, 4.66], [0.79, 6.68, 9.31], [3.29, 8.7, 9.47], [6.58, 5.27, 1.46], [0.11, 9.58, 5.94], [3.32, 0.91, 10.27], [3.59, 1.69, 3.18], [5.96, 2.16, 5.73], [8.79, 1.04, 0.37], [4.12, 7.65, 1.4], [0.17, 0.69, 3.38], [8.97, 8.19, 0.45], [7.21, 5.76, 5.34]], "Mg": [[6.4, 9.0, 10.14], [8.87, 2.84, 6.66], [6.1, 2.23, 1.48], [9.09, 4.38, 0.41], [2.31, 9.61, 3.8], [0.43, 10.84, 9.26], [5.42, 9.67, 7.56], [5.7, 10.24, 1.57], [8.69, 8.02, 7.92], [8.3, 8.47, 4.84], [2.3, 6.65, 3.72], [8.26, 0.1, 5.39], [2.92, 7.58, 6.32], [8.41, 10.41, 2.59], [9.1, 5.27, 8.64]], "N": [[6.88, 2.5, 7.54], [2.47, 7.42, 10.88], [6.44, 5.49, 3.44], [7.14, 1.54, 10.17]], "O": [[5.06, 8.75, 2.81], [3.32, 5.9, 5.27], [7.12, 0.62, 1.72], [7.27, 9.03, 0.97], [6.51, 7.73, 5.38], [9.07, 6.76, 4.56], [5.15, 8.0, 8.78], [9.48, 0.24, 9.56], [7.96, 7.63, 9.71], [4.1, 9.09, 6.17], [5.59, 6.61, 0.21], [7.1, 9.83, 8.46], [5.72, 4.39, 5.74], [1.54, 1.65, 9.47], [9.15, 9.1, 6.43], [1.15, 10.26, 2.34], [9.19, 0.94, 6.85], [5.98, 0.1, 6.08], [9.81, 10.25, 4.22], [4.22, 1.13, 1.25], [9.63, 10.09, 1.01], [9.88, 2.67, 10.8], [7.55, 4.75, 9.92], [2.44, 8.14, 2.49], [5.32, 2.73, 3.39], [7.72, 3.51, 1.74], [0.96, 10.12, 7.57], [10.8, 2.71, 4.09], [2.87, 3.7, 3.4], [7.6, 6.19, 7.47], [3.95, 5.88, 2.38], [1.73, 4.83, 8.84], [3.98, 10.62, 8.79], [2.28, 7.55, 8.13], [7.7, 1.89, 4.69], [8.75, 4.28, 5.2], [8.44, 6.28, 1.32], [10.78, 8.27, 10.26], [10.41, 5.32, 10.19], [5.48, 3.82, 0.53], [3.92, 10.83, 3.98], [0.74, 5.57, 3.57], [10.15, 3.72, 7.92], [9.45, 1.38, 2.4], [4.18, 2.44, 9.37], [7.29, 9.91, 4.06], [3.92, 2.32, 5.61], [1.39, 8.18, 5.15], [1.27, 0.05, 4.97], [10.52, 7.78, 1.91], [1.95, 10.14, 10.45], [5.04, 4.93, 8.78], [4.61, 9.31, 0.15], [10.35, 6.76, 7.86], [10.01, 4.33, 2.21], [1.4, 3.82, 0.59], [1.68, 1.74, 2.44]], "Sr": [[3.52, 4.18, 7.22], [3.45, 4.82, 10.79], [2.95, 0.39, 6.64], [10.91, 5.3, 5.99]]}}, "density": {"method": "The volume that VASP's r²SCAN+rVV10 gave after the learned potential's quench.", "known_error": "It was 4% from the measured density (root mean square) in 45 oxide glasses and dense films.", "g_per_cm3": 7.1}, "thermal_conductivity": {"method": "Calculated by the harmonic theory of Allen and Feldman, in r²SCAN+rVV10 without spin, by our plane-wave PAW DFT code. That relaxed the cell's atoms again at its volume, to 0.003 eV/Å, and found its force constants by perturbation theory, at 500 eV and Γ. They were interpolated to 4×4×4 wavevectors, with the long-ranged forces of the Born charges. A mode's diffusivity sums its couplings to the others by the heat flux, and we gave that sum's delta function a Gaussian's standard deviation of 1.1 meV, which is four spacings of the lower half of the modes. The modes have Bose–Einstein statistics, and the structure is frozen at every temperature. Anharmonicity, the long free paths of sound waves, any electrons' heat and a film's interfaces are left out.", "known_error": "It usually reads low, and it failed its check on films. For about 55 bulk oxide glasses at room temperature, it gave a median 0.8 of the measured value, and 0.65 to 1.1 for eight in ten. About a quarter of those were measured as diffusivities, which we multiplied by our own heat capacities. For 19 oxide and nitride films the median was 0.8 too, but that range was 0.5 to 1.6, and it predicted the changes between one laboratory's films no better than assuming none. In–Zn and In–Ga–Zn oxides read 0.45 to 0.75, and no oxide of Hf or Zr could be checked. Other temperatures are nearly unchecked, and the cold values can be much lower still, as Si₃N₄'s was at 100 K.", "at_300_k_w_per_m_k": 0.823, "along_x_y_and_z_at_300_k_w_per_m_k": [0.797, 0.864, 0.808], "by_temperature_w_per_m_k": {"100 K": 0.394, "150 K": 0.555, "200 K": 0.676, "250 K": 0.762, "300 K": 0.823, "400 K": 0.898, "500 K": 0.939, "600 K": 0.963}}, "dielectric_response": {"method": "Perturbation theory in r²SCAN+rVV10 by our DFT code, on a shifted 2×2×2 mesh, with the ions' part from the harmonic modes at Γ. One soft mode can dominate that part in a cell.", "known_error": "These weren't themselves checked against measurements. In 356 oxide cells both constants were a median 2% above those of a method in VASP, whose static constant erred by about 25% against measured oxides. That one was 1.6 to 1.8 times too high for five of nine films with much La or Zr, and only 0.4 to 0.6 of the four highest measured constants, those of Nb₂O₅, SrTa₂O₆, LaLuO₃ and a bismuth borate.", "electronic_dielectric_constant": 3.9, "static_dielectric_constant": 16.8, "mean_born_charges_e": {"Hf": 4.69, "Mg": 2.07, "N": -2.92, "O": -2.33, "Sr": 2.57}}, "run_times": ["r²SCAN+rVV10 relaxation, perturbation theory with a field and Allen–Feldman sums in our DFT code (102 atoms): 898 s on 16 vCPUs (AMD EPYC)."]}